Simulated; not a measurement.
{"formula": "Na2Y3(TeO3)4Cl3", "space_group": "C2/c", "property": "band gap", "method": {"name": "HSE06, without phonons or spin–orbit coupling, but for the values that name the coupling", "program": "dft", "known_error": "In our tests on crystals other than halides to which it gave 4 to 6 eV, HSE06 missed 14 measured band gaps by 0.4 eV on average, nearly always too narrow, and 28 edges of absorption by as much, either way."}, "notes": ["The change that spin–orbit coupling makes to the gap is from HSE06 made self-consistent with it.", "Coordinates of k are in the reciprocal axes of the conventional cell."], "structure": {"cell": {"a": 23.866, "b": 5.535, "c": 16.63, "beta": 133.95}, "sites": [["Na", "8f", 0.1648, 0.2126, 0.0682], ["Y", "4e", 0, 0.7508, 0.25], ["Y", "8f", 0.001, 0.2505, 0.0852], ["Te", "8f", 0.133, 0.2022, 0.6972], ["Te", "8f", 0.1355, 0.3027, 0.404], ["Cl", "4c", 0.25, 0.25, 0], ["Cl", "8f", 0.2484, 0.2449, 0.6672], ["O", "8f", 0.067, 0.0778, 0.7117], ["O", "8f", 0.0689, 0.4448, 0.5909], ["O", "8f", 0.0708, 0.4263, 0.2574], ["O", "8f", 0.074, 0.0517, 0.3864], ["O", "8f", 0.0847, 0.0174, 0.0769], ["O", "8f", 0.0864, 0.4815, 0.9274]], "relaxed_in": "r²SCAN", "starting_structure": "a calculated one from the Materials Project"}, "values": {"band_gap_eV": 4.69, "gap_type": "direct", "valence_top_at": "zone-boundary point k = (0.5, 0.5, −0.5)", "conduction_bottom_at": "zone-boundary point k = (0.5, 0.5, −0.5)", "least_direct_gap_eV": 4.69, "band_gap_with_spin_orbit_eV": 4.65, "least_direct_gap_with_spin_orbit_eV": 4.65}, "ground_state": {"method": "r²SCAN", "program": "dft", "energy_above_hull_meV_per_atom": 0, "band_gap_eV": 3.95, "band_gap_with_spin_orbit_eV": 3.91, "magnetic_order": "none"}, "run_times": {"this_property": ["HSE06 single point with band energies (48 atoms, 10 k-points, bands at 4 k-points): 50 s on 32 vCPUs (Intel Xeon).", "HSE06 single point with band energies (48 atoms, 5 k-points, bands at 1 k-point): 24 s on 16 vCPUs (AMD EPYC).", "HSE06+SOC single point with band energies (48 atoms, 5 k-points, bands at 1 k-point): 3.6 min on 32 vCPUs (Intel Xeon).", "Together these used 2.5 vCPU-hours."]}}